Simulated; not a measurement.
{"formula": "C22H18N4O6", "space_group": "P-1", "property": "spin–orbit splittings at the band edges", "method": {"name": "r²SCAN with spin–orbit coupling", "program": "dft", "known_error": "In our tests on 11 semiconductors with no atom heavier than tellurium, r²SCAN's split-off energies were typically 5% under the measured ones (in Carrier and Wei, arXiv:cond-mat/0403409), while its gaps are usually too narrow, and its spin splittings have had only one test against measurement (Sakano et al., arXiv:1205.3005)."}, "notes": ["The bands, and so the gap, were made self-consistent with spin–orbit coupling, with no atom moved.", "The crystal has an inversion, which with time reversal keeps every level twofold, so no band's spins are split.", "Coordinates of k are in the reciprocal axes of the conventional cell.", "The remaining notes are on the crystal's structure and ground state.", "In a crystal of molecules, the gap in r²SCAN+rVV10 was typically 35 to 45% narrower than by G₀W₀ in our tests."], "structure": {"cell": {"a": 4.824, "b": 9.736, "c": 10.139, "alpha": 99.48, "beta": 102.98, "gamma": 89.82}, "sites": [["C", "2i", 0.0192, 0.4125, 0.265], ["C", "2i", 0.0454, 0.8628, 0.7057], ["C", "2i", 0.0618, 0.0052, 0.6952], ["C", "2i", 0.0782, 0.8982, 0.2315], ["C", "2i", 0.1196, 0.1761, 0.2056], ["C", "2i", 0.1467, 0.6191, 0.6479], ["C", "2i", 0.1833, 0.7563, 0.632], ["C", "2i", 0.2449, 0.9389, 0.1464], ["C", "2i", 0.2646, 0.0763, 0.1325], ["C", "2i", 0.362, 0.7924, 0.5444], ["C", "2i", 0.4787, 0.4301, 0.948], ["H", "2i", 0.0556, 0.5174, 0.2493], ["H", "2i", 0.0598, 0.7892, 0.2389], ["H", "2i", 0.1869, 0.0403, 0.6302], ["H", "2i", 0.2536, 0.5365, 0.5959], ["H", "2i", 0.2576, 0.339, 0.1237], ["H", "2i", 0.3593, 0.8604, 0.0928], ["H", "2i", 0.3879, 0.1107, 0.0662], ["H", "2i", 0.4445, 0.3231, 0.7112], ["H", "2i", 0.4465, 0.8986, 0.5577], ["O", "2i", 0.3831, 0.3259, 0.983], ["O", "2i", 0.4088, 0.2525, 0.6214], ["O", "2i", 0.4554, 0.5653, 0.1645], ["N", "2i", 0.1426, 0.3134, 0.1942], ["N", "2i", 0.4168, 0.6985, 0.4495]], "relaxed_in": "r²SCAN+rVV10", "starting_structure": "a measured one from the Crystallography Open Database"}, "values": {"r²SCAN_gap_without_the_coupling_eV": 2.13, "r²SCAN_gap_with_the_coupling_eV": 2.13, "valence_top_at": "zone-boundary point k = (0.5, 0, 0)", "conduction_bottom_at": "zone-boundary point k = (0, 0, 0.5)", "valence_spin_splitting_meV": 0, "valence_spin_splitting_coefficient_α_eV_Å": 0, "conduction_spin_splitting_meV": 0, "conduction_spin_splitting_coefficient_α_eV_Å": 0}, "ground_state": {"method": "r²SCAN+rVV10", "program": "dft", "energy_above_hull_meV_per_atom": 272, "magnetic_order": "none"}, "notes_on_the_results": {"notes": ["Without the coupling, neither edge is a threefold level that lies clear of the other bands, so no split-off energy is given.", "The remaining notes are on the crystal's structure and ground state.", "Its volume ends 6% smaller than in the measured structure from which it began. The calculation leaves out thermal and zero-point expansion."]}, "run_times": {"this_property": ["r²SCAN single point, 2 runs (50 atoms): 7 s (24 k-points) and 10 s (90 k-points) on 16 vCPUs (AMD EPYC).", "r²SCAN single point with band energies, 2 runs (50 atoms, 24 k-points): 12 s (bands at 102 k-points) and 16 s (bands at 29 k-points) on 16 vCPUs (AMD EPYC).", "r²SCAN+SOC single point with band energies (50 atoms, 24 k-points, with a search for the band edges over many further k-points): 17 s on 16 vCPUs (AMD EPYC).", "Together these used 17 vCPU-minutes."]}}